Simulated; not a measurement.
{"formula": "Cs2Hg6S7", "space_group": "P4_2nm", "property": "the gap, split-off energies, and Rashba and valley splittings of an insulator", "method": {"name": "a study of the band edges with spin–orbit coupling, starting from the crystal as relaxed in r²SCAN+rVV10", "program": "dft", "settings": {"functional": "r2SCAN"}, "run_in": "r²SCAN with spin–orbit coupling", "as_run": ["The DFT code calculated the crystal again in r²SCAN with spin–orbit coupling, self-consistently and with no atom moved."], "in_general": "The DFT code finds the band edges self-consistently with spin–orbit coupling, on the ground state's structure. A Rashba or other linear coefficient is half the slope at which the spins' branches part, from where time reversal joins them. In r²SCAN, split-off energies lie typically 5% under the measurements in Carrier and Wei (arXiv:cond-mat/0403409). One giant Rashba splitting matches Sakano's photoemission (arXiv:1205.3005). The gaps are too narrow. The DFT code gives the levels and spins. Our own scripts take their differences and slopes, and take the crystal field out of a split-off energy by Hopfield's model."}, "notes": ["The DFT code calculated the crystal again in r²SCAN with spin–orbit coupling, self-consistently and with no atom moved."], "structure": {"cell": {"a": 14.006, "c": 4.173}, "sites": [["Cs", "4c", 0.1694, 0.1694, 0], ["Hg", "4c", 0.4014, 0.4014, 0.1083], ["Hg", "8d", 0.0749, 0.652, 0.0085], ["S", "2a", 0, 0, 0.284], ["S", "4c", 0.3163, 0.3163, 0.5061], ["S", "8d", 0.0205, 0.3062, 0.5077]], "relaxed_in": "r²SCAN+rVV10", "starting_structure": "a measured one from the Crystallography Open Database"}, "values": {"band_gap_with_spin–orbit_coupling_in_r²SCAN_in_eV": 0.98, "split-off_energy_of_the_valence_edge_in_r²SCAN_in_eV": null, "spin_splitting_at_the_valence_edge_in_r²SCAN_in_meV": 4, "linear_coefficient_of_the_valence_edge's_spin_splitting_in_r²SCAN_in_eV_Å": 0.01, "share_of_Rashba's_pattern_in_the_valence_edge's_spins_in_r²SCAN_in_%": 0, "share_of_the_valence_edge's_spins_on_one_axis_in_r²SCAN_in_%": null, "overall_share_of_the_valence_edge's_spins_on_one_axis_in_r²SCAN_in_%": null, "split-off_energy_of_the_conduction_edge_in_r²SCAN_in_eV": null, "spin_splitting_at_the_conduction_edge_in_r²SCAN_in_meV": 0, "linear_coefficient_of_the_conduction_edge's_spin_splitting_in_r²SCAN_in_eV_Å": 0.01, "share_of_Rashba's_pattern_in_the_conduction_edge's_spins_in_r²SCAN_in_%": 0, "share_of_the_conduction_edge's_spins_on_one_axis_in_r²SCAN_in_%": null, "overall_share_of_the_conduction_edge's_spins_on_one_axis_in_r²SCAN_in_%": null, "valley_splitting_of_the_valence_edge_in_r²SCAN_in_meV": 0}, "notes_on_the_results": {"notes": ["Band gap with the coupling: 0.98 eV, indirect, from a point near k = (0.17, 0, 0) to Γ, against 1.00 eV without it. At the conduction edge's k-point the direct gap is only 2.9 meV wider. Here k is in the reciprocal axes of the conventional cell.", "Without the coupling, neither edge is a threefold level that lies clear of the other bands, so no split-off energy is given.", "Spins at the valence edge: the band's two branches lie 4.3 meV apart. The edge lies 0.075 Å⁻¹ from Γ, where time reversal makes them meet, and 2.9 meV higher than the band there. Near Γ they have no splitting that is linear in k, or one with a coefficient under 0.05 eV Å. The fit gives about 0.014, which is too small for this tool to resolve.", "Spins at the conduction edge: the band's two branches lie within 1 meV of each other. Near Γ they have no splitting that is linear in k, or one with a coefficient under 0.05 eV Å. The fit gives about 0.011, which is too small for this tool to resolve."]}, "run_times": {"this_calculation": ["r²SCAN single point (30 atoms, 12 k-points): 19 s on 4 vCPUs (AMD EPYC).", "r²SCAN single point (30 atoms, 81 k-points): 19 s on 16 vCPUs (AMD EPYC).", "r²SCAN single point with band energies (30 atoms, 32 k-points, bands at 45 k-points): 59 s on 16 vCPUs (AMD EPYC).", "r²SCAN single point with band energies (30 atoms, 32 k-points, bands at 3 k-points): 28 s on 4 vCPUs (AMD EPYC).", "r²SCAN+SOC single point with band energies (30 atoms, 20 k-points, with a search for the band edges over many further k-points): 4.8 min on 16 vCPUs (AMD EPYC).", "Together these used 1.7 vCPU-hours."]}}